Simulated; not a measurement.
{"formula": "C16H12N2O4PbS", "space_group": "P-1", "property": "relaxed structure and formation energy", "method": {"name": "r²SCAN+rVV10", "program": "dft", "known_error": "On molecular and organic crystals with hydrogen in our tests, none with a Hubbard U, it put 14 formation energies 0.1 eV per atom below their measured enthalpies, and made volumes 5% too small, on average. Its competing phases and elements may have used any of our builds. Put on one zero, their energies agreed within 0.13 meV per atom in nine of ten, but about one magnetic run in fifty ended in another state."}, "notes": ["The values with spin–orbit coupling rest on a further run, with no atom moved. All the others leave it out.", "The hull is built from a list of measured and predicted phases of these elements, in the same method. Most of those were relaxed by a learned potential and then loosely by DFT, which in a few left the potential's cell as it was.", "Without spin–orbit coupling, which lowers free atoms of Tl, Pb, Bi and Po, the cohesive energy is too high.", "The formation energy leaves out zero-point energy, which matters with so much hydrogen.", "An organic compound can lie far above the hull and still keep, since its bonds change only over high barriers.", "The groups are judged by their atoms' distances, and leave out bonds to metals.", "A label such as N1 counts that element's sites, in the structure's order.", "The formation energy is relative to N₂ molecules, H₂ molecules, fcc Pb, graphite, O₂ molecules and orthorhombic S₈.", "Our list of phases has no other structure of this formula, so none was compared.", "The gap in r²SCAN+rVV10 is typically 20 to 30% too narrow, by our tests."], "values": {"formation_energy_eV_per_atom": -0.258, "energy_above_hull_meV_per_atom": 201, "cohesive_energy_eV_per_atom": 5.22, "band_gap_eV": 2.16, "gap_is_direct": false, "least_direct_gap_eV": 2.19, "density_g_per_cm3": 2.47, "volume_Å3_per_atom": 9.99, "magnetic_order": "none", "formation_energy_with_spin_orbit_eV_per_atom": -0.25, "band_gap_with_spin_orbit_eV": 2.16, "least_direct_gap_with_spin_orbit_eV": 2.18, "covalent_groups_of_non_metals_per_formula_unit": {"C12H8N2": 1, "C4H4O4S": 1}, "dimensions_of_bonding": 1, "is_polar": false, "nearest_neighbours_Å": {"H–C": 1.08, "C–O": 1.25, "N–C": 1.32, "C–C": 1.36, "C–S": 1.8, "Pb–O": 2.33}, "neighbours": {"N1 and N2": "2 C at 1.32 to 1.35 Å (119° apart) and 1 Pb at 2.61 to 2.63 Å", "H1, H2, H3, H4, H5, H6, H7, H8, H9, H10, H11 and H12": "1 C at 1.08 to 1.10 Å", "Pb": "4 O at 2.33 to 2.79 Å and 2 N at 2.61 and 2.63 Å [2 more O at 3.14 Å]", "C1, C4, C9, C11, C13 and C15": "1 H at 1.08 to 1.09 Å and 2 C at 1.36 to 1.43 Å (C–C–C 119 to 121°)", "C2 and C5": "1 N at 1.35 Å and 2 C at 1.42 to 1.44 Å", "C3 and C7": "3 C at 1.41 to 1.43 Å", "C6 and C12": "1 H at 1.08 to 1.09 Å, 1 N at 1.32 to 1.33 Å and 1 C at 1.40 Å (N–C–C 123°)", "C8 and C14": "2 O at 1.25 to 1.28 Å (124 to 126° apart) and 1 C at 1.52 Å", "C10 and C16": "2 H at 1.09 to 1.10 Å (108° apart), 1 C at 1.52 Å and 1 S at 1.80 to 1.81 Å (C–C–S 112 to 113°)", "O1, O2 and O3": "1 C at 1.25 to 1.26 Å and 1 Pb at 2.50 to 2.79 Å (C–O–Pb 83 to 143°)", "O4": "1 C at 1.28 Å and 1 Pb at 2.33 Å (C–O–Pb 103°)", "S": "2 C at 1.80 and 1.81 Å (97° apart)"}, "shortest_distances_of_other_pairs_Å": {"Pb–C": 2.9, "Pb–Pb": 3.52}, "lowest_mixture_of_other_formulas": [{"formula": "C", "share_of_atoms": 0.431}, {"formula": "(NH4)2CO3·H2O", "space_group": "Pnma", "share_of_atoms": 0.236, "formation_energy_eV_per_atom": -0.855, "structure_is_from": "OQMD"}, {"formula": "NH3·H2O", "space_group": "Pbca", "share_of_atoms": 0.194, "formation_energy_eV_per_atom": -0.675}, {"formula": "H2O", "space_group": "R-3", "share_of_atoms": 0.083, "formation_energy_eV_per_atom": -1.067, "structure_is_from": "the Materials Project"}, {"formula": "PbS", "space_group": "Fm-3m", "share_of_atoms": 0.056, "formation_energy_eV_per_atom": -0.671, "structure_is_from": "the Materials Project"}], "energy_above_that_mixture_meV_per_atom": 201}, "structure": {"cell": {"a": 8.126, "b": 8.729, "c": 10.749, "alpha": 76.35, "beta": 80.64, "gamma": 78.05}, "sites": [["N", "2i", 0.0672, 0.2391, 0.3542], ["N", "2i", 0.1883, 0.5129, 0.5976], ["H", "2i", 0.0546, 0.0491, 0.7888], ["H", "2i", 0.1821, 0.7308, 0.1672], ["H", "2i", 0.1463, 0.9432, 0.9739], ["H", "2i", 0.234, 0.1204, 0.2299], ["H", "2i", 0.2652, 0.9247, 0.6342], ["H", "2i", 0.3, 0.9549, 0.0696], ["H", "2i", 0.3793, 0.921, 0.4015], ["H", "2i", 0.3547, 0.3079, 0.6575], ["H", "2i", 0.3903, 0.4968, 0.2476], ["H", "2i", 0.4127, 0.3006, 0.1449], ["H", "2i", 0.4975, 0.2909, 0.4332], ["H", "2i", 0.4999, 0.7192, 0.0127], ["Pb", "2i", 0.0608, 0.5364, 0.8324], ["C", "2i", 0.0036, 0.1416, 0.7113], ["C", "2i", 0.0084, 0.2475, 0.4776], ["C", "2i", 0.0757, 0.1336, 0.5825], ["C", "2i", 0.1275, 0.74, 0.2648], ["C", "2i", 0.1289, 0.6256, 0.4975], ["C", "2i", 0.1952, 0.1246, 0.3307], ["C", "2i", 0.1966, 0.6218, 0.368], ["C", "2i", 0.1911, 0.1805, 0.9622], ["C", "2i", 0.2126, 0.0134, 0.5548], ["C", "2i", 0.2529, 0.0014, 0.9759], ["C", "2i", 0.2744, 0.0108, 0.4281], ["C", "2i", 0.3141, 0.3961, 0.5735], ["C", "2i", 0.3331, 0.499, 0.3458], ["C", "2i", 0.3329, 0.6554, 0.9036], ["C", "2i", 0.3918, 0.3856, 0.4486], ["C", "2i", 0.4719, 0.7431, 0.9134], ["O", "2i", 0.0748, 0.2216, 0.0465], ["O", "2i", 0.2589, 0.2734, 0.8684], ["O", "2i", 0.2678, 0.5725, 0.0029], ["O", "2i", 0.2897, 0.6718, 0.7912], ["S", "2i", 0.4224, 0.9569, 0.8517]], "relaxed_in": "r²SCAN+rVV10", "before_relaxation": {"source": "a measured one from the Crystallography Open Database", "space_group": "P-1", "cell": {"a": 8.346, "b": 8.774, "c": 10.91, "alpha": 76.02, "beta": 80.58, "gamma": 77.73}, "sites": [["N", "2i", 0.0654, 0.2416, 0.3531], ["N", "2i", 0.1881, 0.5147, 0.5994], ["H", "2i", 0.046, 0.068, 0.772], ["H", "2i", 0.162, 0.724, 0.19], ["H", "2i", 0.171, 0.961, 0.978], ["H", "2i", 0.231, 0.118, 0.251], ["H", "2i", 0.252, 0.944, 0.61], ["H", "2i", 0.308, 0.951, 0.058], ["H", "2i", 0.353, 0.942, 0.402], ["H", "2i", 0.355, 0.326, 0.648], ["H", "2i", 0.374, 0.494, 0.275], ["H", "2i", 0.43, 0.296, 0.139], ["H", "2i", 0.478, 0.312, 0.435], ["H", "2i", 0.495, 0.723, 0.001], ["Pb", "2i", 0.0685, 0.5358, 0.8322], ["C", "2i", 0.0072, 0.1435, 0.7071], ["C", "2i", 0.0084, 0.2477, 0.4766], ["C", "2i", 0.076, 0.135, 0.5796], ["C", "2i", 0.1224, 0.74, 0.269], ["C", "2i", 0.1273, 0.6262, 0.4985], ["C", "2i", 0.1922, 0.1274, 0.3306], ["C", "2i", 0.1922, 0.6222, 0.371], ["C", "2i", 0.1964, 0.1824, 0.9604], ["C", "2i", 0.2117, 0.0159, 0.5505], ["C", "2i", 0.2568, 0.0039, 0.9756], ["C", "2i", 0.27, 0.0138, 0.427], ["C", "2i", 0.3124, 0.4001, 0.5744], ["C", "2i", 0.3274, 0.5004, 0.3501], ["C", "2i", 0.3277, 0.657, 0.9042], ["C", "2i", 0.3863, 0.39, 0.4505], ["C", "2i", 0.4657, 0.7416, 0.9123], ["O", "2i", 0.0853, 0.2254, 0.0429], ["O", "2i", 0.2613, 0.2743, 0.8659], ["O", "2i", 0.2617, 0.5786, 0.0022], ["O", "2i", 0.2877, 0.6707, 0.7928], ["S", "2i", 0.419, 0.9563, 0.8512]]}}, "measured": ["Measured at 180 K: a = 8.346 Å, b = 8.774 Å, c = 10.910 Å, α = 76.02°, β = 80.58° and γ = 77.73° (Gabriel et al., Crystal Growth & Design, 2013; COD 4507848). The relaxed volume is 4.3% smaller. In the measured cell, the relaxed fractional coordinates put every atom but H within 0.10 Å of its measured place, and every H within 0.31 Å. A measured place of H is often rough, above all where it was found with X-rays, which hardly see H and put it too near the atom that it is bonded to."], "notes_on_the_results": {"notes": ["DFT reaches this structure both by itself and after a learned potential has taken the relaxation's first steps. No distortion of lower symmetry was looked for, except any that an order of spins or orbitals brings, so the crystal may be unstable against one.", "The strongest bonds, judged by their lengths, form chains, and the shortest contact between those is H–H at 2.17 Å. Between atoms other than H it is Pb–O at 2.69 Å.", "No moments survive from a start with parallel spins.", "The band gap is indirect, from a point near k = (0.29, −0.2, 0.05) to the zone-boundary point k = (0, 0.5, 0). At their nearest, the two edges' k-points lie 0.29 Å⁻¹ apart. The least direct gap lies at a point near k = (0.29, −0.06, 0.06). Here k is in the reciprocal axes of the conventional cell."]}, "run_times": {"relaxation_and_ground_state": ["The learned potential PET-MAD, first guess at the structure, which DFT may not use (72 atoms): 58 s on 4 vCPUs (AMD EPYC).", "r²SCAN+rVV10 single point, 3 runs (72 atoms): from 9 s (12 k-points) to 31 s (18 k-points, spin-polarised) on 16 vCPUs (AMD EPYC), summing to 62 s.", "r²SCAN+rVV10 relaxation, 4 runs (72 atoms): from 24 s (12 k-points, 7 steps) to 53 s (18 k-points, 13 steps) on 16 vCPUs (AMD EPYC), summing to 2.4 min.", "r²SCAN+rVV10 single point with band energies, 3 runs (72 atoms, 18 k-points): from 20 s (bands at 15 k-points) to 46 s (bands at 69 k-points) on 16 vCPUs (AMD EPYC), summing to 1.8 min.", "r²SCAN+rVV10+SOC single point with band energies (72 atoms, 12 k-points, bands at 13 k-points): 35 s on 16 vCPUs (AMD EPYC).", "Together these used 97 vCPU-minutes."]}}